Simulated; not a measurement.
{"formula": "CuBeGaSe3", "space_group": "Cm", "property": "a calculation that gave no result", "of": {"calculation": "a switching path"}, "method": {"name": "a switching path, for the crystal as relaxed in r²SCAN", "program": "The DFT code for the ground state"}, "notes": ["The remaining notes are on the crystal's structure and ground state.", "r²SCAN puts Cu's and Ag's filled d levels too high, so such a compound's gap is typically 0.6 to 1.1 eV too narrow, and can close."], "structure": {"cell": {"a": 12.736, "b": 3.841, "c": 5.482, "beta": 115.42}, "sites": [["Cu", "2a", 0, 0, 0], ["Be", "2a", 0.3395, 0, 0.3417], ["Ga", "2a", 0.6694, 0, 0.6829], ["Se", "2a", 0.1771, 0, 0.4139], ["Se", "2a", 0.4933, 0, 0.7338], ["Se", "2a", 0.8373, 0, 0.1153]], "relaxed_in": "r²SCAN", "starting_structure": "a calculated one, made by putting other elements into a structure from the Materials Project or the Crystallography Open Database and relaxing it with the learned potential PET-OMat"}, "ground_state": {"method": "r²SCAN", "program": "dft", "energy_above_hull_meV_per_atom": 27, "magnetic_order": "none"}, "notes_on_the_results": {"notes": ["The polarisation would be the change from a reference, a non-polar structure halfway to the reversed crystal, and each one that DFT was given couldn't be relaxed, or changed too far as it relaxed. The search found only far references, which take a large shear, or a shift of over 1.2 Å for some atom or 0.56 Å as a root mean square. A real crystal may well not switch by so long a route. Of three far references that were found, DFT was given only the nearest two."]}, "run_times": {"this_calculation": ["The learned potential PET-OMat, screening of polarisation-switching paths (6 atoms, 3 paths): 24 s on 4 vCPUs (AMD EPYC).", "r²SCAN relaxation, 2 runs (6 atoms, 96 k-points): 48 s (18 steps) and 59 s (22 steps) on 4 vCPUs (AMD EPYC).", "r²SCAN relaxation, 3 runs (6 atoms): from 11 s (140 k-points, 6 steps) to 20 s (720 k-points, 6 steps) on 16 vCPUs (AMD EPYC), summing to 46 s.", "r²SCAN single point, 2 runs (6 atoms): 26 s (300 k-points) and 27 s (720 k-points) on 4 vCPUs (AMD EPYC).", "Together these used 25 vCPU-minutes."]}}